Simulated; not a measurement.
{"formula": "SrTb2Se4", "space_group": "Pnma", "property": "Bader charges", "method": {"name": "r²SCAN+rVV10, with Bader's analysis of the density", "program": "our DFT code", "known_error": "In our tests on ten compounds of lanthanides with 4f in the core, our DFT code's charge on the lanthanide was 0.03 to 0.08 e higher than VASP's, and no other element's differed by more."}, "notes": ["Sites are numbered by element in the order of the structure's list, and are given only where an element's atoms differ by 0.05 e or more.", "A Bader charge is not an oxidation state: in a salt it's usually smaller, and in an alloy it also counts how the atoms share the space.", "Our own script averages the atoms' charges, and gives any maximum of the density on a bond between two like atoms of a non-metal or metalloid to those atoms.", "The remaining notes are on the crystal's structure and ground state.", "Tb is calculated as trivalent, with its 4f electrons held in the core, so their moment and levels are left out. Its PAW file is pslibrary's, regenerated with an added f projector that was set by agreement with VASP.", "The gap in r²SCAN+rVV10 is typically 20 to 30% too narrow, by our tests."], "caution": "The crystal's structure or ground state is in some doubt; see the notes after the results.", "structure": {"cell": {"a": 12.512, "b": 4.137, "c": 14.929}, "sites": [["Sr", "4c", 0.2418, 0.25, 0.1642], ["Tb", "4c", 0.0665, 0.25, 0.3901], ["Tb", "4c", 0.0817, 0.25, 0.9012], ["Se", "4c", 0.0887, 0.25, 0.5791], ["Se", "4c", 0.2929, 0.25, 0.8252], ["Se", "4c", 0.368, 0.25, 0.5291], ["Se", "4c", 0.4761, 0.25, 0.2841]], "relaxed_in": "r²SCAN+rVV10", "starting_structure": "a calculated one from the Materials Project"}, "values": {"mean_charges_e": {"Sr": 1.54, "Tb": 1.89, "Se": -1.33}, "charges_of_unlike_sites_e": {"Se1": -1.32, "Se2": -1.35, "Se3": -1.35, "Se4": -1.3}, "mean_basin_volumes_Å3": {"Sr": 19.6, "Tb": 16.9, "Se": 35.0}}, "ground_state": {"method": "r²SCAN+rVV10", "program": "our DFT code", "energy_above_hull_meV_per_atom": 0, "magnetic_order_without_4f_moments": "none"}, "notes_on_the_results": {"notes": ["The remaining notes are on the crystal's structure and ground state.", "Learned potentials relaxed some other structures of this formula and put them higher, and DFT didn't calculate them, so one may still be lower."]}, "run_times": {"this_property": ["Our DFT code, r²SCAN+rVV10 single point with Bader charges (28 atoms, 60 k-points): 40 s on 16 vCPUs (AMD EPYC)."]}}